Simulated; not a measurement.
{"formula": "IrAl3", "space_group": "P6_3/mmc", "property": "plasma frequency and Fermi velocity", "method": {"name": "r²SCAN", "program": "The DFT code and BoltzTraP2 26.3.1", "known_error": "In our tests on 28 metals, its plasma frequencies missed the measured ones by 13% in the median and were mostly too high, most of all in the magnets Fe and FeSn, at 1.7 and 2.6 times the measured."}, "notes": ["BoltzTraP2 interpolated the bands from 135 irreducible k-points. The sums over the Fermi surface are at 300 K, without spin–orbit coupling. The plasma frequency is Drude's, unscreened. All electrons are taken to have one mean free path λ, which isn't calculated. Correlations that make electrons heavier are left out."], "values": {"plasma_frequency_eV": 3.45, "rms_fermi_velocity_1e5_m_per_s": 5.52, "resistivity_times_mean_free_path_1e-16_ohm_m2": 27.6, "lowest_plasma_frequency_eV": 3.37, "highest_plasma_frequency_eV": 3.6, "resistivity_times_mean_free_path_along_best_axis_1e-16_ohm_m2": 19.7, "resistivity_times_mean_free_path_along_worst_axis_1e-16_ohm_m2": 34.5}, "structure": {"cell": {"a": 4.271, "c": 7.744}, "sites": [["Ir", "2c", "1/3", "2/3", 0.25], ["Al", "2b", 0, 0, 0.25], ["Al", "4f", "1/3", "2/3", 0.5798]], "relaxed_in": "r²SCAN", "starting_structure": "a calculated one from the Alexandria database"}, "ground_state": {"method": "r²SCAN", "program": "dft", "energy_above_hull_meV_per_atom": 0, "magnetic_order": "none"}, "notes_on_the_results": {"notes": ["The plasma frequency is 3.37 eV in the ab plane and 3.60 along c, with a root mean square of 3.45. On their own k-mesh, these sums have 0.23 states per eV and atom at the Fermi level.", "The resistivity times λ is 34.5 × 10⁻¹⁶ Ω m² in the ab plane and 19.7 along c, with a harmonic mean of 27.6.", "The remaining notes are on the crystal's structure and ground state.", "The crystal's relaxation began in space group Pnma with 16 atoms in the primitive cell, and ended within 0.03 Å of the higher symmetry of space group P6_3/mmc."]}, "run_times": {"this_property": ["r²SCAN single point with band energies, 2 runs (8 atoms, 405 k-points): 10 s (bands at 64 k-points) and 12 s (bands at 135 k-points) on 4 vCPUs (AMD EPYC).", "r²SCAN single point with band energies (8 atoms, 405 k-points, bands at 320 k-points): 6 s on 16 vCPUs (AMD EPYC).", "BoltzTraP2, band interpolation and Boltzmann transport, 2 runs (8 atoms, 5 bands): 8 s (64 irreducible k-points) and 12 s (135 irreducible k-points) on 4 vCPUs (AMD EPYC).", "Together these used 4.4 vCPU-minutes."]}}